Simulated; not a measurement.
{"series": "Core levels of the products of the adsorption of AlCl3 on monoclinic HfO₂(001)", "what_changes": "how the surface is ended", "about": "These values are gathered from the members' own records, and the series may have further members that aren't given here. A pair of members is compared in the methods that have both. The methods disagree on it if two put it in opposite orders, each by more than any stated margin, and it's otherwise too close to tell if one is within that margin. Signs are counted likewise. A percentage is null where the mean size is within the margin. Agreement between methods doesn't show that they're right.", "quantities": [{"quantity": "Al 2p3/2 binding energy from the clean face's vacuum level, in eV", "methods_and_checks": ["Plane-wave PAW DFT in VASP 6.6.1, as the difference of total energies with and without a core hole, corrected on a surface for the hole's periodic images. Each functional takes the same structure, which r²SCAN+rVV10 in our DFT code relaxed, mostly from a learned potential's proposal. Each element's binding energies are tied to one measured line, so the functionals' agreement on their size shows little, and it's their changes between members that test them. The runs have a frozen core, and on our test molecules r²SCAN's 2p shifts of Al, Si, P and S were on average 6 to 7% larger than all-electron PySCF's, by up to 0.6 eV, and some metals' were off by as large a share or more. A small shift whose initial- and final-state parts nearly cancel can be off by a larger one. A member with unlike atoms of an element gives the sort that its note names. Unless the quantity names an element, that atom can be of another element from one member to the next, as the one that binds comes first. Outside metals each face has its own zero, its vacuum level, so a change of binding energy between faces includes that of their potentials, and spectra wouldn't show it as it stands. Members can differ in their site and coverage, and their own records have the known errors."], "members": [{"member": "bare monoclinic HfO₂(001)", "note": "2p3/2 of Al in AlCl2, bonded to 2 Cl, and to 2 O of the surface; its sort is unchecked against measurements", "r²SCAN": 79.46, "HSE06": 79.41, "PBEsol": 79.3}, {"member": "hydroxylated monoclinic HfO₂(001), with 7.6 bridging OH per nm²", "note": "2p3/2 of Al in AlCl2, bonded to 2 Cl, and to 3 O of the surface; its sort is unchecked against measurements", "r²SCAN": 79.65, "HSE06": 79.65, "PBEsol": 79.38}], "agreement": {"margin": 0.1, "all methods": {"on_each_member's_sign": {"agree": 2, "disagree": 0}, "on_each_pair's_order": {"agree": 0, "disagree": 0, "too_close_to_tell": 1}}, "HSE06 against r²SCAN": {"on_each_member's_sign": {"agree": 2, "disagree": 0}, "on_each_pair's_order": {"agree": 1, "disagree": 0}, "mean_difference": -0.025, "mean_absolute_difference_as_percent_of_the_mean_size": 0.0, "mean_absolute_difference_in_changes_between_members_as_percent_of_their_mean_size": 26.3}, "PBEsol against r²SCAN": {"on_each_member's_sign": {"agree": 2, "disagree": 0}, "on_each_pair's_order": {"agree": 0, "disagree": 0, "too_close_to_tell": 1}, "mean_difference": -0.215, "mean_absolute_difference_as_percent_of_the_mean_size": 0.3, "mean_absolute_difference_in_changes_between_members_as_percent_of_their_mean_size": 57.9}}}, {"quantity": "shift from free AlCl3's Al bonded to 3 Cl, in eV", "methods_and_checks": ["Plane-wave PAW DFT in VASP 6.6.1, as the difference of total energies with and without a core hole, corrected on a surface for the hole's periodic images. Each functional takes the same structure, which r²SCAN+rVV10 in our DFT code relaxed, mostly from a learned potential's proposal. Each element's binding energies are tied to one measured line, so the functionals' agreement on their size shows little, and it's their changes between members that test them. The runs have a frozen core, and on our test molecules r²SCAN's 2p shifts of Al, Si, P and S were on average 6 to 7% larger than all-electron PySCF's, by up to 0.6 eV, and some metals' were off by as large a share or more. A small shift whose initial- and final-state parts nearly cancel can be off by a larger one. A member with unlike atoms of an element gives the sort that its note names. Unless the quantity names an element, that atom can be of another element from one member to the next, as the one that binds comes first. Outside metals each face has its own zero, its vacuum level, so a change of binding energy between faces includes that of their potentials, and spectra wouldn't show it as it stands. Members can differ in their site and coverage, and their own records have the known errors."], "members": [{"member": "bare monoclinic HfO₂(001)", "note": "2p3/2 of Al in AlCl2, bonded to 2 Cl, and to 2 O of the surface; counted from free AlCl3's Al bonded to 3 Cl; its sort is unchecked against measurements", "r²SCAN": -3.18, "HSE06": -3.23, "PBEsol": -3.11}, {"member": "hydroxylated monoclinic HfO₂(001), with 7.6 bridging OH per nm²", "note": "2p3/2 of Al in AlCl2, bonded to 2 Cl, and to 3 O of the surface; counted from free AlCl3's Al bonded to 3 Cl; its sort is unchecked against measurements", "r²SCAN": -2.98, "HSE06": -2.99, "PBEsol": -3.03}], "agreement": {"margin": 0.1, "all methods": {"on_each_member's_sign": {"agree": 2, "disagree": 0}, "on_each_pair's_order": {"agree": 0, "disagree": 0, "too_close_to_tell": 1}}, "HSE06 against r²SCAN": {"on_each_member's_sign": {"agree": 2, "disagree": 0}, "on_each_pair's_order": {"agree": 1, "disagree": 0}, "mean_difference": -0.03, "mean_absolute_difference_as_percent_of_the_mean_size": 1.0, "mean_absolute_difference_in_changes_between_members_as_percent_of_their_mean_size": 20.0}, "PBEsol against r²SCAN": {"on_each_member's_sign": {"agree": 2, "disagree": 0}, "on_each_pair's_order": {"agree": 0, "disagree": 0, "too_close_to_tell": 1}, "mean_difference": 0.01, "mean_absolute_difference_as_percent_of_the_mean_size": 1.9, "mean_absolute_difference_in_changes_between_members_as_percent_of_their_mean_size": 60.0}}}, {"quantity": "Cl 2p3/2 binding energy from the clean face's vacuum level, in eV", "methods_and_checks": ["Plane-wave PAW DFT in VASP 6.6.1, as the difference of total energies with and without a core hole, corrected on a surface for the hole's periodic images. Each functional takes the same structure, which r²SCAN+rVV10 in our DFT code relaxed, mostly from a learned potential's proposal. Each element's binding energies are tied to one measured line, so the functionals' agreement on their size shows little, and it's their changes between members that test them. The runs have a frozen core, and on our test molecules r²SCAN's 2p shifts of Al, Si, P and S were on average 6 to 7% larger than all-electron PySCF's, by up to 0.6 eV, and some metals' were off by as large a share or more. A small shift whose initial- and final-state parts nearly cancel can be off by a larger one. A member with unlike atoms of an element gives the sort that its note names. Unless the quantity names an element, that atom can be of another element from one member to the next, as the one that binds comes first. Outside metals each face has its own zero, its vacuum level, so a change of binding energy between faces includes that of their potentials, and spectra wouldn't show it as it stands. Members can differ in their site and coverage, and their own records have the known errors."], "members": [{"member": "bare monoclinic HfO₂(001)", "note": "2p3/2 of Cl, bonded to 2 Hf of the surface; its sort is unchecked against measurements", "r²SCAN": 204.85, "HSE06": 204.86, "PBEsol": 204.84}, {"member": "hydroxylated monoclinic HfO₂(001), with 7.6 bridging OH per nm²", "note": "2p3/2 of Cl, bonded to Hf of the surface; its sort is unchecked against measurements", "r²SCAN": 202.66, "HSE06": 202.66, "PBEsol": 202.73}], "agreement": {"margin": 0.1, "all methods": {"on_each_member's_sign": {"agree": 2, "disagree": 0}, "on_each_pair's_order": {"agree": 1, "disagree": 0}}, "HSE06 against r²SCAN": {"on_each_member's_sign": {"agree": 2, "disagree": 0}, "on_each_pair's_order": {"agree": 1, "disagree": 0}, "mean_difference": 0.005, "mean_absolute_difference_as_percent_of_the_mean_size": 0.0, "mean_absolute_difference_in_changes_between_members_as_percent_of_their_mean_size": 0.5}, "PBEsol against r²SCAN": {"on_each_member's_sign": {"agree": 2, "disagree": 0}, "on_each_pair's_order": {"agree": 1, "disagree": 0}, "mean_difference": 0.03, "mean_absolute_difference_as_percent_of_the_mean_size": 0.0, "mean_absolute_difference_in_changes_between_members_as_percent_of_their_mean_size": 3.7}}}, {"quantity": "shift from free AlCl3's Cl bonded to Al, in eV", "methods_and_checks": ["Plane-wave PAW DFT in VASP 6.6.1, as the difference of total energies with and without a core hole, corrected on a surface for the hole's periodic images. Each functional takes the same structure, which r²SCAN+rVV10 in our DFT code relaxed, mostly from a learned potential's proposal. Each element's binding energies are tied to one measured line, so the functionals' agreement on their size shows little, and it's their changes between members that test them. The runs have a frozen core, and on our test molecules r²SCAN's 2p shifts of Al, Si, P and S were on average 6 to 7% larger than all-electron PySCF's, by up to 0.6 eV, and some metals' were off by as large a share or more. A small shift whose initial- and final-state parts nearly cancel can be off by a larger one. A member with unlike atoms of an element gives the sort that its note names. Unless the quantity names an element, that atom can be of another element from one member to the next, as the one that binds comes first. Outside metals each face has its own zero, its vacuum level, so a change of binding energy between faces includes that of their potentials, and spectra wouldn't show it as it stands. Members can differ in their site and coverage, and their own records have the known errors."], "members": [{"member": "bare monoclinic HfO₂(001)", "note": "2p3/2 of Cl, bonded to 2 Hf of the surface; counted from free AlCl3's Cl bonded to Al; its sort is unchecked against measurements", "r²SCAN": -1.58, "HSE06": -1.56, "PBEsol": -1.6}, {"member": "hydroxylated monoclinic HfO₂(001), with 7.6 bridging OH per nm²", "note": "2p3/2 of Cl, bonded to Hf of the surface; counted from free AlCl3's Cl bonded to Al; its sort is unchecked against measurements", "r²SCAN": -3.77, "HSE06": -3.77, "PBEsol": -3.71}], "agreement": {"margin": 0.1, "all methods": {"on_each_member's_sign": {"agree": 2, "disagree": 0}, "on_each_pair's_order": {"agree": 1, "disagree": 0}}, "HSE06 against r²SCAN": {"on_each_member's_sign": {"agree": 2, "disagree": 0}, "on_each_pair's_order": {"agree": 1, "disagree": 0}, "mean_difference": 0.01, "mean_absolute_difference_as_percent_of_the_mean_size": 0.4, "mean_absolute_difference_in_changes_between_members_as_percent_of_their_mean_size": 0.9}, "PBEsol against r²SCAN": {"on_each_member's_sign": {"agree": 2, "disagree": 0}, "on_each_pair's_order": {"agree": 1, "disagree": 0}, "mean_difference": 0.02, "mean_absolute_difference_as_percent_of_the_mean_size": 1.5, "mean_absolute_difference_in_changes_between_members_as_percent_of_their_mean_size": 3.7}}}, {"quantity": "shift from the substrate's own line, of a surface atom that the species has changed, in eV", "methods_and_checks": ["Plane-wave PAW DFT in VASP 6.6.1, as the difference of total energies with and without a core hole, corrected on a surface for the hole's periodic images. Each functional takes the same structure, which r²SCAN+rVV10 in our DFT code relaxed, mostly from a learned potential's proposal. Each element's binding energies are tied to one measured line, so the functionals' agreement on their size shows little, and it's their changes between members that test them. The runs have a frozen core, and on our test molecules r²SCAN's 2p shifts of Al, Si, P and S were on average 6 to 7% larger than all-electron PySCF's, by up to 0.6 eV, and some metals' were off by as large a share or more. A small shift whose initial- and final-state parts nearly cancel can be off by a larger one. A member with unlike atoms of an element gives the sort that its note names. Unless the quantity names an element, that atom can be of another element from one member to the next, as the one that binds comes first. Outside metals each face has its own zero, its vacuum level, so a change of binding energy between faces includes that of their potentials, and spectra wouldn't show it as it stands. Members can differ in their site and coverage, and their own records have the known errors."], "members": [{"member": "bare monoclinic HfO₂(001)", "note": "4f7/2 of surface Hf bonded to 5 O, and to Cl of the species; its sort is unchecked against measurements", "r²SCAN": 0.1, "HSE06": 0.1, "PBEsol": 0.1}, {"member": "hydroxylated monoclinic HfO₂(001), with 7.6 bridging OH per nm²", "note": "4f7/2 of surface Hf bonded to 6 O, and to Cl of the species; its sort is unchecked against measurements", "r²SCAN": -0.04, "HSE06": -0.04, "PBEsol": -0.03}], "agreement": {"margin": 0.1, "all methods": {"on_each_member's_sign": {"agree": 0, "disagree": 0, "too_close_to_tell": 2}, "on_each_pair's_order": {"agree": 1, "disagree": 0}}, "HSE06 against r²SCAN": {"on_each_member's_sign": {"agree": 0, "disagree": 0, "too_close_to_tell": 2}, "on_each_pair's_order": {"agree": 1, "disagree": 0}, "mean_difference": 0.0, "mean_absolute_difference_as_percent_of_the_mean_size": null, "mean_absolute_difference_in_changes_between_members_as_percent_of_their_mean_size": 0.0}, "PBEsol against r²SCAN": {"on_each_member's_sign": {"agree": 0, "disagree": 0, "too_close_to_tell": 2}, "on_each_pair's_order": {"agree": 1, "disagree": 0}, "mean_difference": 0.005, "mean_absolute_difference_as_percent_of_the_mean_size": null, "mean_absolute_difference_in_changes_between_members_as_percent_of_their_mean_size": 7.1}}}]}